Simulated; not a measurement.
{"formula": "Hf2MnSi2", "space_group": "C2/m", "property": "magnetic ground state among collinear orders", "method": {"name": "r²SCAN", "program": "dft", "known_error": "On metals of V to Ni other than oxides and halides in our tests, it told rightly whether a magnet has a net moment or is an antiferromagnet in 82 of 96, made strong magnets' net moments 14% too large on average, and gave moments to 13 of 22 that have no magnetic order. Its competing phases and elements may have used one too. Put on one zero, their energies agreed within 0.13 meV per atom in nine of ten, but about one magnetic run in fifty ended in another state."}, "notes": ["The moments are spins alone, and a site's is that within a sphere whose radius is about 0.4 of its atom's shortest bond.", "A label such as Hf1 counts that element's sites, in the structure's order.", "The values with spin–orbit coupling rest on a further run, with no atom moved and the spins started along c. All the others leave it out.", "Plain r²SCAN's moments in the antiferromagnetic metals that we tested were about right where the measured ones are large, but 1 to 2 μB too high where those are about 2 μB or less. Plain r²SCAN also gives moments, small or large, to many metals that have no magnetic order."], "caution": "Some of these results are doubtful; see the notes after them.", "structure": {"cell": {"a": 10.23, "b": 3.796, "c": 9.472, "beta": 118.7}, "sites": [["Hf", "4i", 0.0087, 0, 0.1786], ["Hf", "4i", 0.1935, 0, 0.6066], ["Mn", "4i", 0.2798, 0, 0.1278], ["Si", "4i", 0.3681, 0, 0.9332], ["Si", "4i", 0.4828, 0, 0.617]], "relaxed_in": "r²SCAN", "starting_structure": "a calculated one from the Open Quantum Materials Database"}, "values": {"magnetic_order": "antiferromagnetic", "kind_of_order_is_decided_in_this_method": true, "net_moment_μB_per_formula_unit": 0.0, "site_moments_μB": {"Hf1": [0.03, -0.03], "Hf2": [0.1, -0.1], "Mn": [2.6, -2.6], "Si1": [0.03, -0.03]}, "with_spin_orbit": {"sizes_of_spin_moments_μB": {"Mn": 2.6}}, "without_it_on_the_same_k_points": {"sizes_of_spin_moments_μB": {"Mn": 2.61}}, "list_of_orders": [{"order": "the ground state's order (spins opposed in none of the Mn–Mn pairs at 2.91 Å, all at 5.05 Å and all at 6.28 Å)", "energy_meV_per_magnetic_atom": -4.6}, {"order": "spins opposed in none of the Mn–Mn pairs at 2.91 Å, all at 5.05 Å and none at 6.28 Å", "energy_meV_per_magnetic_atom": -2.0}, {"order": "parallel spins", "energy_meV_per_magnetic_atom": 0}, {"order": "spins opposed in none of the Mn–Mn pairs at 2.91 Å, none at 5.05 Å and all at 6.28 Å", "energy_meV_per_magnetic_atom": 2.7}, {"order": "spins opposed in all of the Mn–Mn pairs at 2.91 Å, all at 5.05 Å and all at 6.28 Å", "energy_meV_per_magnetic_atom": 21}]}, "ground_state": {"method": "r²SCAN", "program": "dft", "energy_above_hull_meV_per_atom": 42}, "notes_on_the_results": {"notes": ["By their coarse meshes of k-points, the list's energies can be several meV off.", "Spins are parallel out to 3.80 Å, and opposed in all of the Mn–Mn pairs at 5.03 Å and in all at 5.46 Å. The spins form alternating (100) layers, 4.5 Å apart.", "This is the lowest state found from 19 collinear starts. The list's distances and energies, per Mn, are from rougher runs with fewer k-points, on the structure relaxed from parallel spins. With the two compared states relaxed and with the full k-points, this state lies 9.8 meV per Mn below parallel spins. The list leaves out further states, from +24 up."]}}